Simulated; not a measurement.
{"material": "amorphous SiO₂/largely crystalline HfO₂ with an oxide layer of 75% Lu and 25% Ga", "family": "dipole layers between amorphous silica and largely crystalline hafnia", "design": {"dopant": "Ga", "codopant": "Lu", "share": 75}, "added_cations_1e14_per_cm2": {"Ga": 1.81, "Lu": 5.44}, "method": "Learned potentials made this structure. NEP89 quenched the two films, and PET-MAD relaxed them, and then, with every mass set to 25 u, melted the middle of the stack at 5000 K, held it at 3200 K for 4.5 ps, cooled it to 1400 K in 9 ps and then to 100 K, and relaxed it. r²SCAN at 500 eV (PAW, Γ point, dipole correction) then relaxed it for up to 12 steps, towards 0.12 eV/Å. Atoms tagged 0 stayed where the potentials put them, and those tagged 2 moved as one body. The undoped stacks' and crystalline oxides' values were calculated beforehand in the DFT code, with the same PAW files. A threshold shift is the vacuum step of a blank, which is the same stack with a layer of HfO₂, less this stack's.", "check_against_measurements": "This method missed its check: for six elements, differences between mean shifts were 0.32 V off, where 0.25 was allowed and predicting no change gives 0.44. That supports a large change's direction, and not its size. The other quantities are unchecked. No measured shift was compared for Ga. No measured shift was compared for Lu.", "limits": "There is no silicon channel, gate metal or fixed charge, and the layer was put at the interface by hand. The potentials have no explicit long-range electrostatics. PET-MAD's energies favour large dipoles more than r²SCAN's do, so it probably exaggerates differences between layers. The slab's free faces can set its gap. The melt's height is fixed by an assumed volume for each oxide, which the added thickness mostly repeats.", "note": "This is one small glass. Its step scatters from glass to glass by 0.6 to 1.2 V, depending on the layer, so only the mean of many is a prediction. A state's shares are as the DFT code divides it among the atoms, and another division would give other shares.", "zero_of_the_shifts": "The blank only adds HfO₂ to HfO₂, which should shift nothing, yet its vacuum step lies 0.26 ± 0.05 V from that of the stack with no layer, for an unknown cause. So the zero of these shifts is unsure by about that much, and those from the blank were mostly more negative than the measured ones. This layer's mean shift is negative from the blank and positive from the stack with no layer, so the calculation doesn't show which way it moves a threshold.", "threshold_shift_of_all_cells_V": {"mean": -0.138, "standard_error": 0.07, "cells": 128, "mean_from_the_stack_with_no_layer": 0.127}, "r2SCAN": {"vacuum_step_hafnia_less_silica_eV": -1.639, "slab_gap_eV": 4.275, "highest_filled_state_shares": {"Si": 0.03, "O": 0.91, "Hf": 0.0, "Lu": 0.05, "Ga": 0.0}, "lowest_empty_state_shares": {"Si": 0.0, "O": 0.39, "Hf": 0.6, "Lu": 0.0, "Ga": 0.0}, "threshold_shift_V": -0.278, "largest_force_left_eV_per_angstrom": 0.109, "dopants": {"Ga": {"effective_coordination_number": 3.94, "oxygen_bond_angstrom": 1.87, "share_of_its_oxygens_on_Si": 0.22, "share_of_its_oxygens_on_Hf": 0.78}, "Lu": {"effective_coordination_number": 5.04, "oxygen_bond_angstrom": 2.195, "share_of_its_oxygens_on_Si": 0.26, "share_of_its_oxygens_on_Hf": 0.81}}, "Si_O_Si_bridges": 43, "oxygens_on_one_Si": 10, "O_O_bonds": 0}, "structure_from_the_learned_potentials": {"cell_angstrom": [10.5, 10.5, 29.0], "elements": "Si Si O O Si O Si O O O O O Si O O O Si O O O O Si O O Si O O O O O Si O O O O O O Si O O Si O O O Si O O O O O O Si O Si O O O Si O Si Si O Si Si Si Si Si O Si O Si O O O O Hf O Hf O O Hf O O Hf Hf Hf O Hf Hf O Hf O O O O O O O O Hf Hf O O O Hf Hf O Hf O O O O O Hf O O Hf Hf O O O Hf O O O O O Hf O O O Hf Hf O O O O Hf Hf Hf O O O O Lu O Ga Ga O Lu O O O O Lu O Lu O Lu O O O Lu O", "tags": "11101100101010010100111100111001100011101110011100100000011110100000011022212222111112112111122221212221221222112112221111211121112221221121212111111111111111111111", "positions_angstrom": [[10.266, 7.31, 11.665], [9.968, 4.317, 11.496], [9.583, 7.506, 10.168], [8.092, 8.083, 7.827], [0.153, 2.618, 9.13], [9.255, 7.82, 12.84], [3.524, 4.917, 7.852], [3.116, 3.634, 6.908], [1.388, 9.522, 9.848], [4.098, 6.416, 5.361], [4.099, 3.043, 11.536], [0.769, 2.7, 5.932], [0.975, 0.379, 10.775], [2.774, 8.664, 6.331], [2.64, 6.227, 7.494], [7.627, 1.71, 9.854], [5.498, 5.743, 5.993], [0.167, 3.889, 10.106], [1.29, 6.825, 5.405], [4.812, 10.078, 5.925], [4.166, 6.429, 12.395], [4.682, 3.44, 10.071], [0.114, 5.748, 11.888], [2.539, 0.952, 10.562], [6.309, 0.128, 6.119], [5.06, 5.32, 7.5], [5.614, 8.504, 12.71], [6.6, 6.135, 13.62], [3.546, 4.38, 9.375], [6.863, 2.955, 7.562], [2.055, 2.389, 6.888], [5.107, 2.08, 9.251], [3.931, 9.207, 10.85], [10.346, 6.828, 7.746], [1.585, 2.335, 8.446], [8.13, 5.674, 8.84], [9.832, 0.697, 14.669], [7.254, 1.187, 11.35], [4.47, 0.504, 12.735], [6.619, 6.899, 5.937], [8.366, 0.867, 13.989], [10.36, 1.278, 9.998], [6.571, 6.593, 11.024], [3.594, 10.123, 8.36], [2.75, 7.057, 6.1], [7.307, 10.253, 14.451], [6.073, 4.281, 10.076], [6.341, 10.379, 11.03], [6.418, 1.572, 5.36], [9.166, 7.465, 5.505], [8.458, 0.821, 12.344], [3.431, 10.082, 6.754], [10.021, 4.987, 5.994], [7.791, 7.989, 6.22], [2.642, 0.963, 6.39], [6.151, 4.342, 5.386], [6.517, 0.387, 7.704], [5.762, 6.871, 12.444], [0.659, 0.1, 12.286], [2.945, 10.047, 9.822], [4.769, 2.126, 12.705], [9.66, 3.036, 7.915], [7.288, 5.313, 10.263], [9.029, 7.041, 8.666], [10.364, 6.546, 6.135], [6.956, 3.012, 5.929], [6.589, 1.735, 8.59], [8.534, 3.008, 5.533], [9.867, 3.431, 6.34], [1.557, 0.282, 19.795], [5.097, 9.776, 11.85], [7.341, 9.453, 5.666], [5.941, 7.373, 23.634], [8.334, 9.122, 21.627], [3.134, 0.372, 23.582], [5.514, 3.73, 18.216], [5.612, 2.123, 21.823], [9.751, 0.369, 22.112], [5.941, 0.373, 23.634], [3.084, 9.124, 21.625], [6.531, 9.332, 15.986], [1.635, 1.87, 17.824], [1.749, 3.848, 19.52], [2.87, 2.112, 19.506], [0.606, 3.904, 17.813], [7.085, 9.122, 23.212], [1.187, 3.464, 15.896], [8.305, 2.316, 19.469], [4.499, 7.373, 22.108], [4.452, 5.519, 18.132], [0.261, 0.382, 18.269], [7.176, 4.15, 19.278], [2.643, 8.428, 14.399], [5.612, 5.622, 21.822], [3.083, 2.124, 21.625], [0.692, 0.369, 23.638], [3.083, 5.626, 21.625], [6.548, 1.785, 18.64], [8.382, 3.873, 23.586], [8.533, 5.635, 19.492], [1.837, 5.62, 23.212], [5.941, 3.874, 23.636], [0.362, 9.121, 21.824], [8.78, 4.922, 14.803], [7.086, 5.622, 23.213], [1.837, 2.12, 23.212], [9.579, 9.18, 17.965], [7.086, 2.121, 23.213], [0.691, 3.87, 23.64], [3.132, 3.872, 23.58], [4.049, 9.148, 18.102], [7.194, 7.164, 19.141], [8.333, 2.124, 21.628], [8.758, 6.889, 14.6], [9.549, 7.406, 19.989], [3.133, 7.373, 23.584], [9.749, 7.37, 22.113], [4.5, 3.873, 22.108], [6.068, 4.111, 16.412], [9.587, 3.868, 20.014], [4.241, 3.758, 20.0], [2.889, 5.634, 19.422], [0.361, 5.62, 21.826], [1.629, 9.33, 17.467], [9.602, 2.154, 17.926], [7.933, 2.349, 14.512], [0.361, 2.121, 21.827], [3.294, 9.403, 16.123], [4.087, 2.286, 17.822], [4.209, 7.393, 19.997], [0.693, 7.37, 23.637], [1.838, 9.119, 23.211], [9.749, 3.87, 22.113], [9.652, 5.453, 17.838], [8.382, 7.373, 23.587], [8.383, 0.371, 23.585], [6.702, 9.565, 18.08], [2.733, 9.048, 19.57], [4.501, 0.374, 22.109], [8.278, 8.926, 19.42], [5.612, 9.123, 21.822], [9.224, 0.395, 19.87], [8.333, 5.624, 21.627], [1.704, 7.381, 19.438], [3.054, 2.218, 15.857], [2.251, 0.401, 15.239], [2.822, 7.501, 12.853], [5.277, 0.446, 18.268], [4.254, 0.465, 19.9], [0.388, 7.345, 17.541], [10.413, 7.659, 15.407], [8.363, 4.602, 11.263], [4.876, 0.281, 16.345], [1.752, 5.582, 17.664], [5.358, 7.406, 18.131], [1.216, 7.96, 12.146], [0.702, 9.572, 14.051], [4.547, 2.781, 14.163], [9.977, 3.127, 14.637], [6.358, 2.248, 12.242], [10.275, 3.291, 12.657], [4.96, 8.142, 15.975], [6.664, 4.07, 14.49], [7.633, 7.713, 15.987]]}, "structure_after_r2SCAN": {"cell_angstrom": [10.5, 10.5, 29.0], "elements": "Si Si O O Si O Si O O O O O Si O O O Si O O O O Si O O Si O O O O O Si O O O O O O Si O O Si O O O Si O O O O O O Si O Si O O O Si O Si Si O Si Si Si Si Si O Si O Si O O O O Hf O Hf O O Hf O O Hf Hf Hf O Hf Hf O Hf O O O O O O O O Hf Hf O O O Hf Hf O Hf O O O O O Hf O O Hf Hf O O O Hf O O O O O Hf O O O Hf Hf O O O O Hf Hf Hf O O O O Lu O Ga Ga O Lu O O O O Lu O Lu O Lu O O O Lu O", "tags": "11101100101010010100111100111001100011101110011100100000011110100000011022212222111112112111122221212221221222112112221111211121112221221121212111111111111111111111", "positions_angstrom": [[10.303, 7.274, 11.58], [9.893, 4.242, 11.474], [9.573, 7.494, 10.139], [8.092, 8.083, 7.827], [0.165, 2.664, 9.13], [9.467, 7.994, 12.793], [3.524, 4.917, 7.852], [3.116, 3.634, 6.908], [1.334, 9.534, 9.681], [4.098, 6.416, 5.361], [4.063, 2.976, 11.48], [0.769, 2.7, 5.932], [0.926, 0.323, 10.694], [2.774, 8.664, 6.331], [2.64, 6.227, 7.494], [7.651, 1.702, 9.806], [5.498, 5.743, 5.993], [0.179, 3.969, 10.081], [1.29, 6.825, 5.405], [4.812, 10.078, 5.925], [4.304, 6.286, 12.203], [4.648, 3.424, 10.035], [-0.224, 5.712, 12.05], [2.508, 0.875, 10.585], [6.309, 0.128, 6.119], [5.06, 5.32, 7.5], [5.632, 8.435, 12.592], [6.744, 6.084, 13.433], [3.508, 4.376, 9.37], [6.863, 2.955, 7.562], [2.055, 2.389, 6.888], [5.098, 2.07, 9.226], [3.89, 9.119, 10.795], [10.346, 6.828, 7.746], [1.585, 2.335, 8.446], [8.13, 5.674, 8.84], [9.841, 0.503, 14.542], [7.261, 1.125, 11.264], [4.487, 0.423, 12.641], [6.619, 6.899, 5.937], [8.396, 0.697, 13.823], [10.358, 1.332, 10.0], [6.689, 6.606, 10.906], [3.594, 10.123, 8.36], [2.75, 7.057, 6.1], [7.351, 10.034, 14.133], [6.01, 4.294, 10.058], [6.325, 10.335, 10.912], [6.418, 1.572, 5.36], [9.166, 7.465, 5.505], [8.503, 0.761, 12.188], [3.431, 10.082, 6.754], [10.021, 4.987, 5.994], [7.791, 7.989, 6.22], [2.642, 0.963, 6.39], [6.151, 4.342, 5.386], [6.517, 0.387, 7.704], [5.853, 6.818, 12.303], [0.6, -0.145, 12.149], [2.899, 10.0, 9.787], [4.769, 2.04, 12.603], [9.66, 3.036, 7.915], [7.288, 5.249, 10.201], [9.029, 7.041, 8.666], [10.364, 6.546, 6.135], [6.956, 3.012, 5.929], [6.589, 1.735, 8.59], [8.534, 3.008, 5.533], [9.867, 3.431, 6.34], [1.647, 0.071, 19.423], [5.1, 9.706, 11.743], [7.341, 9.453, 5.666], [6.038, 7.152, 23.223], [8.43, 8.901, 21.215], [3.23, 0.151, 23.17], [5.601, 3.508, 17.854], [5.708, 1.902, 21.412], [9.847, 0.148, 21.701], [6.037, 0.152, 23.223], [3.18, 8.902, 21.213], [6.579, 9.098, 15.639], [1.689, 1.7, 17.507], [1.854, 3.634, 19.225], [2.962, 1.902, 19.126], [0.629, 3.709, 17.596], [7.181, 8.901, 22.8], [1.206, 3.327, 15.65], [8.38, 2.089, 19.059], [4.596, 7.151, 21.696], [4.483, 5.267, 17.728], [0.347, 0.17, 17.894], [7.231, 3.897, 18.984], [2.662, 8.276, 14.074], [5.708, 5.401, 21.411], [3.18, 1.902, 21.214], [0.788, 0.148, 23.226], [3.18, 5.404, 21.214], [6.637, 1.57, 18.215], [8.478, 3.652, 23.175], [8.547, 5.42, 19.092], [1.933, 5.398, 22.801], [6.037, 3.652, 23.224], [0.458, 8.9, 21.413], [8.813, 4.729, 14.556], [7.182, 5.4, 22.801], [1.933, 1.899, 22.801], [9.647, 8.991, 17.586], [7.182, 1.9, 22.801], [0.788, 3.649, 23.229], [3.228, 3.651, 23.169], [4.142, 8.872, 17.706], [7.256, 6.946, 18.742], [8.429, 1.902, 21.216], [8.864, 6.696, 14.351], [9.63, 7.173, 19.554], [3.229, 7.152, 23.172], [9.845, 7.149, 21.701], [4.596, 3.652, 21.697], [6.295, 4.087, 16.163], [9.7, 3.645, 19.568], [4.351, 3.539, 19.615], [2.979, 5.429, 19.059], [0.457, 5.399, 21.414], [1.708, 9.121, 17.147], [9.655, 1.939, 17.509], [7.925, 2.14, 14.398], [0.457, 1.9, 21.416], [3.364, 9.212, 15.77], [4.164, 2.098, 17.428], [4.318, 7.157, 19.591], [0.789, 7.149, 23.226], [1.934, 8.898, 22.8], [9.845, 3.649, 21.702], [9.674, 5.24, 17.462], [8.478, 7.152, 23.176], [8.479, 0.15, 23.174], [6.782, 9.353, 17.73], [2.825, 8.836, 19.168], [4.597, 0.153, 21.698], [8.346, 8.715, 19.018], [5.708, 8.902, 21.41], [9.318, 0.186, 19.478], [8.429, 5.403, 21.216], [1.796, 7.176, 19.133], [2.995, 2.084, 15.571], [2.269, 0.23, 15.002], [2.934, 7.369, 12.54], [5.38, 0.225, 17.876], [4.354, 0.238, 19.483], [0.43, 7.118, 17.311], [10.516, 7.398, 15.196], [8.283, 4.395, 11.175], [4.977, 0.037, 15.994], [1.779, 5.367, 17.385], [5.442, 7.12, 17.678], [1.368, 7.663, 11.726], [0.648, 9.335, 13.914], [4.563, 2.697, 14.054], [9.976, 2.933, 14.519], [6.359, 2.185, 12.158], [10.287, 3.137, 12.531], [5.022, 7.904, 15.558], [6.755, 3.94, 14.216], [7.734, 7.507, 15.731]]}, "run_times": ["melt and quench of 2 cells with the learned potential PET-MAD, 64 runs (164 atoms): 2,304 to 6,166 s each on 4 vCPUs (AMD EPYC, Intel Xeon).", "r²SCAN relaxation, 128 runs (164 atoms): 111 to 1,505 s each on 16 vCPUs (AMD EPYC, Intel Xeon).", "HSE06 single point, 4 runs (164 atoms): 470 to 1,416 s each on 16 vCPUs (AMD EPYC, Intel Xeon)."]}